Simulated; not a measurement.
{"formula": "As2O5", "space_group": "P2_12_12_1", "property": "point defect", "of": {"defect": "interstitial O"}, "method": {"name": "HSE06 supercell at one k-point, with the atoms held where r²SCAN left them after a search in PBEsol, and corrected for its size", "program": "VASP 6.6.1, with our DFT code for the band gap and the permittivities, and pydefect 0.10.1 for the correction"}, "notes": ["Charges from 0 to −2 were calculated, in a supercell of 84 atoms whose images lie 9.7 Å apart. There, at one mean-value k-point, away from Γ, VASP relaxed eleven defect structures with PBEsol, and then, with r²SCAN, the best at each charge that the defect held. A relaxation stops, often at its first step in the second functional, once it is predicted to gain under 4 meV more in the first or 8 meV in the second, and that gain is counted. One that runs out of steps may have up to 50 meV left. The size correction (after Kumagai and Oba) uses a static permittivity of 7.9 to 10.5 by axis.", "Each charge's spin was chosen at a k-point that splits degenerate levels, and in PBEsol unless another came close there, so a higher one may be the true one. Only its likeliest places were calculated, so a lower one may have been missed. Only the nearest neighbours are listed, so longer bonds may be left out.", "The remaining notes are on the crystal's structure and ground state.", "The gap in r²SCAN is typically 20 to 30% too narrow, by our tests."], "caution": "Some of these results are doubtful; see the notes after them.", "structure": {"cell": {"a": 4.643, "b": 8.49, "c": 8.692}, "sites": [["As", "4a", 0.1156, 0.0326, 0.284], ["As", "4a", 0.1221, 0.6528, 0.902], ["O", "4a", 0.0492, 0.0049, 0.4748], ["O", "4a", 0.0965, 0.3161, 0.5408], ["O", "4a", 0.1392, 0.1088, 0.7538], ["O", "4a", 0.1755, 0.52, 0.3306], ["O", "4a", 0.2109, 0.2233, 0.2525]], "relaxed_in": "r²SCAN", "starting_structure": "a measured one from the Crystallography Open Database"}, "values": {"host_band_gap_eV": 3.77, "stable_charges": [0, -1], "further_charges_may_be_stable": true, "transition_levels": [{"charges": "0/-1", "above_valence_band_eV": 3.19, "below_conduction_band_eV": 0.58}]}, "ground_state": {"method": "r²SCAN", "program": "our DFT code", "energy_above_hull_meV_per_atom": 0, "magnetic_order": "none"}, "notes_on_the_results": {"notes": ["VASP then ran HSE06 on three of the defect's structures and on the perfect cell, with the atoms held. Those are the states that were stable in r²SCAN or might become so, and the hybrid hasn't tested any other charge. The valence-band top is the perfect cell's highest level, moved by r²SCAN's step from its k-point to the true top, and the gap of 3.8 eV is HSE06's by our DFT code.", "As the Fermi level rises through the gap, the defect's charge goes from 0 to −1. (0/−1) lies 3.19 eV above the valence-band top and 0.58 eV below the conduction-band bottom. No positive state was found to be stable in the gap.", "Counting from the valence-band top, the study from r²SCAN's energies, in the same gap, has (0/−1) at 3.00 eV.", "At a charge of −1, with one unpaired electron and 82% of the atoms' spin on one O, it has 1 As at 1.77 Å. At a charge of 0, it has 1 O at 1.47 Å and 1 As at 1.75 Å.", "At a charge of 0, HSE06 leaves a force of 1.1 eV/Å, net of any in the perfect cell, on an atom, so that state might gain up to some tenths of an eV by relaxing.", "No run was made at a positive charge, since the search stops where PBEsol shows no level of the defect's own for more holes, so such a state isn't ruled out. Not every starting structure settled in the search for a distortion that traps a hole at a charge of −2, so a lower state at a charge of −1 may have been missed.", "HSE06 often makes so wide a gap too narrow, by a few tenths of an eV or, in the widest, by over 2 eV, so levels may lie further from one edge or both than is given, and one just inside the true gap may be missed."], "on_the_method": {"known_error": "This sort of defect wasn't checked systematically, but donors' levels deeper than 0.1 eV were 0.3 eV from measured ones on average, and anion vacancies' 0.5 eV."}}, "run_times": {"this_property": ["Our DFT code, r²SCAN single point (28 atoms, 45 k-points): 20 s on 4 vCPUs (Intel Xeon).", "Our DFT code, HSE06 single point (28 atoms, 45 k-points): 86 s on 16 vCPUs (AMD EPYC).", "Our DFT code, r²SCAN single point with band energies (28 atoms, 72 k-points, bands at 4 k-points): 37 s on 4 vCPUs (Intel Xeon).", "Our DFT code, r²SCAN DFPT Γ-point phonons, permittivity and Born charges with their ground state (28 atoms, 54 k-points, further k-points of its own for the field's response): 2.8 min on 16 vCPUs (AMD EPYC).", "pydefect, finite-size charge corrections, 18 runs: 2 to 4 s each on 4 vCPUs (AMD EPYC), summing to 46 s.", "Its runs, timed or not, include those on the perfect crystal, and the semilocal search for the defect's structures."]}}